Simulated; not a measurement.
{"formula": "Lu2Hf2O7", "space_group": "C2/m", "property": "band gap", "method": {"name": "HSE06, without phonons or spin–orbit coupling, but for the values that name the coupling", "program": "dft"}, "notes": ["The change that spin–orbit coupling makes to the gap is from HSE06 made self-consistent with it.", "Coordinates of k are in the reciprocal axes of the conventional cell."], "caution": "The crystal's structure or ground state is in some doubt; see the notes after the results.", "structure": {"cell": {"a": 6.805, "b": 9.298, "c": 5.509, "beta": 100.06}, "sites": [["Lu", "4g", 0, 0.31, 0], ["Hf", "4i", 0.2572, 0, 0.3985], ["O", "2c", 0, 0, 0.5], ["O", "4i", 0.4415, 0, 0.733], ["O", "8j", 0.2315, 0.1759, 0.1989]], "relaxed_in": "r²SCAN", "starting_structure": "a calculated one from the Alexandria database"}, "values": {"band_gap_eV": 5.76, "gap_type": "indirect", "valence_top_at": "zone-boundary point k = (0, 1, 0.5)", "conduction_bottom_at": "Γ", "least_direct_gap_eV": 5.98, "least_direct_gap_at": "Γ", "band_gap_with_spin_orbit_eV": 5.75, "least_direct_gap_with_spin_orbit_eV": 5.94}, "ground_state": {"method": "r²SCAN", "program": "dft", "energy_above_hull_meV_per_atom": 129, "band_gap_eV": 4.6, "band_gap_with_spin_orbit_eV": 4.49, "magnetic_order": "none"}, "notes_on_the_results": {"notes": ["The remaining notes are on the crystal's structure and ground state.", "Another structure of this formula, one built by analogy in space group Fd-3m, lies 42 meV per atom below the crystal."], "on_the_method": {"known_error": "In our tests on crystals other than halides to which it gave 4 to 6 eV, HSE06 missed 14 measured band gaps by 0.4 eV on average, nearly always too narrow, and 28 edges of absorption by as much, either way."}}, "run_times": {"this_property": ["HSE06 single point with band energies, 2 runs (11 atoms): 12 s (36 k-points, bands at 6 k-points) and 13 s (3×3×3 k-mesh, bands at 1 k-point) on 16 vCPUs (AMD EPYC).", "HSE06+SOC single point with band energies (11 atoms, 3×3×3 k-mesh, bands at 1 k-point): 58 s on 16 vCPUs (AMD EPYC).", "Together these used 22 vCPU-minutes."]}}